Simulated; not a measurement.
{"formula": "MnInGaS4", "space_group": "R3m", "property": "electric field gradients and quadrupole couplings", "method": {"name": "r²SCAN+rVV10", "program": "dft", "known_error": "In our tests on 74 crystals, none a known magnet or with a U, 83 quadrupole couplings lay typically 10% from the measured ones, but small ones can be far off, and in four salts with nearly degenerate d orbitals Fe's Mössbauer splittings were mostly 1.6 to 3 times too large."}, "notes": ["The gradients are for atoms at rest. Vzz is the tensor's principal value of largest size. A coupling is the size of eQVzz/h, for the isotope's tabulated quadrupole moment Q (Stone, IAEA, INDC(NDS)-0833, 2021). A site's number counts its element's sites in the structure's order.", "Spin–orbit coupling is left out, which can move the gradients at and beside In. In our tests it moved some heavy elements' by next to nothing, and Bi's in Bi₂Se₃ by over half.", "The gradients are those of the magnetic state, whose order, uneven filling of the orbitals or slight distortion can give a site a gradient or an asymmetry that the structure's symmetry forbids. Where it makes a site's atoms differ, the largest is given. An NQR line leaves out the hyperfine field of that order, which would split it.", "The remaining notes are on the crystal's structure and ground state.", "A non-collinear magnetic order, of which none was calculated, may be lower.", "r²SCAN+rVV10 can give a metal moments that are too large, or that the real one lacks, and can choose the wrong order."], "caution": "Some of these results are doubtful; see the notes after them.", "values": {"sites": {"Mn": {"Vzz_1e21_V_per_m2": 4.86, "asymmetry": 0.17, "isotope": "55Mn", "quadrupole_coupling_size_MHz": 38.8, "highest_NQR_line_MHz": 11.6}, "In": {"Vzz_1e21_V_per_m2": 3.11, "asymmetry": 0.12, "isotope": "115In", "quadrupole_coupling_size_MHz": 58.1, "highest_NQR_line_MHz": 9.66}, "Ga": {"Vzz_1e21_V_per_m2": -1.69, "asymmetry": 0.04, "Vzz_axis": "along c (towards a neighbouring S)", "isotope": "69Ga", "quadrupole_coupling_size_MHz": 6.97, "highest_NQR_line_MHz": 3.49}, "S1": {"Vzz_1e21_V_per_m2": -12.0, "asymmetry": 0.02, "isotope": "33S", "quadrupole_coupling_size_MHz": 20.1, "highest_NQR_line_MHz": 10.1}, "S2": {"Vzz_1e21_V_per_m2": -1.42, "asymmetry": 0.36, "isotope": "33S", "quadrupole_coupling_size_MHz": 2.38, "highest_NQR_line_MHz": 1.22}, "S3": {"Vzz_1e21_V_per_m2": 7.88, "asymmetry": 0.01, "isotope": "33S", "quadrupole_coupling_size_MHz": 13.2, "highest_NQR_line_MHz": 6.61}, "S4": {"Vzz_1e21_V_per_m2": -1.72, "asymmetry": 0.06, "isotope": "33S", "quadrupole_coupling_size_MHz": 2.88, "highest_NQR_line_MHz": 1.44}}}, "structure": {"cell": {"a": 3.801, "c": 36.214}, "sites": [["Mn", "3a", 0, 0, 0], ["In", "3a", 0, 0, 0.228], ["Ga", "3a", 0, 0, 0.4564], ["S", "3a", 0, 0, 0.1001], ["S", "3a", 0, 0, 0.3543], ["S", "3a", 0, 0, 0.5191], ["S", "3a", 0, 0, 0.9311]], "relaxed_in": "r²SCAN+rVV10", "starting_structure": "a calculated one from the Open Quantum Materials Database"}, "ground_state": {"method": "r²SCAN+rVV10", "program": "dft", "energy_above_hull_meV_per_atom": 89, "magnetic_order": "antiferromagnetic"}, "notes_on_the_results": {"notes": ["By Löwdin's projections, Ga's p orbital along the axis of Vzz holds 0.55 electrons, and the two across it 0.54 each on average. These counts move charge from anions to cations, so they compare only between sites with like neighbours, and to about 0.03 electron. In our tests an imbalance of under 0.2 electron followed the gradient poorly.", "At Mn, In, S1, S2, S3 and S4, a coarser mesh of k-points may change the gradient by up to a quarter, or by 0.04 × 10²¹ V/m² where it is small.", "The remaining notes are on the crystal's structure and ground state.", "In its magnetic order, a distortion strains the crystal by up to 0.3% and shifts atoms by up to 0.02 Å, which is averaged out in the structure that is given.", "The ground state's bands, in r²SCAN+rVV10, touch or overlap only slightly, and that functional can close a real gap."]}, "run_times": {"this_property": ["r²SCAN+rVV10 single point with electric field gradients, 2 runs (14 atoms, spin-polarised): 42 s (308 k-points) and 64 s (640 k-points) on 16 vCPUs (AMD EPYC).", "r²SCAN+rVV10 single point (14 atoms, 392 k-points, spin-polarised): 59 s on 16 vCPUs (AMD EPYC).", "Together these used 44 vCPU-minutes."]}}